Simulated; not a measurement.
{"formula": "Zr2CuSb3", "space_group": "P-4m2", "property": "electron–phonon coupling and superconductivity", "method": {"name": "Harmonic phonons and their coupling to the electrons by linear response in PBEsol, with spin–orbit coupling, and then the isotropic Eliashberg equations, with an assumed μ* of 0.13, the conventional value (arXiv:cond-mat/9604124), which we take at the phonons' root mean square energy", "program": "dft", "known_error": "In our tests on 11 heavy superconductors it gave 0.4 to 3.4 times the measured transition temperatures, and typically 0.8 times."}, "notes": ["The mesh of phonons stands for a supercell 12 Å wide. The electrons' smearing of 0.4 eV, with which the phonons were calculated, can hide a weak charge-density wave. For the sums over the Fermi surface, the phonons and their coupling were interpolated onto a much denser mesh.", "With an eighth of the points on the mesh for the Fermi surface, λ comes out within 1%, and the transition within 0.1 K. The full mesh's density of states is within 3% of the converged one. The phonons' own mesh wasn't refined. At q = (0.5, 0, 0), q = (0.5, 0, 0.5), q = (0.5, 0.5, 0) and q = (0.5, 0.5, 0.5) in the reciprocal axes of the cell that is given, where a distortion would double the primitive cell, the phonons are merely interpolated, so an instability there could be missed.", "Our own script gets the gap at 0 K, which is Δ and not 2Δ, from the isotropic transition by Mitrović's fit, the coherence length from that gap, and the penetration depth from λ and the plasma energy, as means over directions for a crystal without defects.", "It's in PBEsol since we don't run r²SCAN's linear response with spin–orbit coupling."], "caution": "Some of these results are doubtful; see the notes after them.", "structure": {"cell": {"a": 3.926, "c": 8.633}, "sites": [["Zr", "2g", 0, 0.5, 0.2634], ["Cu", "1a", 0, 0, 0], ["Sb", "1b", 0.5, 0.5, 0], ["Sb", "2g", 0, 0.5, 0.623]], "relaxed_in": "r²SCAN", "starting_structure": "a measured one from the Crystallography Open Database"}, "values": {"electron_phonon_coupling_lambda": 0.43, "lambda_by_the_element_that_moves": {"Zr": 0.12, "Cu": 0.07, "Sb": 0.24}, "three_lowest_branches_share_of_lambda_percent": 34, "most_strongly_coupled_share_of_the_zone_that_gives_half_of_lambda_percent": 41, "superconducting_temperature_K": 0.39, "superconducting_temperature_at_other_mu_star_K": {"0.10": 0.83, "0.16": 0.15}, "superconducting_temperature_anisotropic_K": 0.43, "superconducting_temperature_by_mcmillans_formula_K": 0.45, "superconducting_temperature_by_allen_and_dynes_formula_K": 0.46, "superconducting_gap_meV": 0.06, "london_penetration_depth_nm": 69, "coherence_length_nm": 990, "sommerfeld_coefficient_with_phonon_enhancement_mJ_per_K2_per_mol_of_formula_units": 12, "states_of_both_spins_at_fermi_level_per_eV_per_atom": 0.59, "plasma_energy_eV": 3.4, "root_mean_square_fermi_speed_1e6_m_per_s": 0.4, "coupling_weighted_logarithmic_mean_phonon_energy_meV": 13, "coupling_weighted_root_mean_square_phonon_energy_meV": 15, "lambda_times_mean_square_phonon_energy_meV2": 98, "phonon_energy_below_which_half_of_lambda_lies_meV": 12, "highest_phonon_energy_meV": 26}, "ground_state": {"method": "r²SCAN", "program": "dft", "energy_above_hull_meV_per_atom": 65, "magnetic_order": "none"}, "notes_on_the_results": {"notes": ["The values aren't for the structure given, but for the one to which it relaxes again in PBEsol without spin–orbit coupling, where its volume is 3.5% smaller.", "The anisotropic transition temperature is from equations that let the gap vary over the Fermi surface, and follow the density of states away from the Fermi level. At a quarter of that temperature, the middle 90% of the states at the Fermi level have gaps of 0.051 to 0.079 meV, a spread of 45% of their mean. With a transition under 1 K, that spread is unsure, and isn't among the values."]}, "run_times": {"this_property": ["PBEsol single point, 2 runs (6 atoms): 4 s (64 k-points) and 13 s (648 k-points) on 4 vCPUs (AMD EPYC).", "PBEsol relaxation (6 atoms, 294 k-points, 5 steps): 12 s on 4 vCPUs (AMD EPYC).", "PBEsol+SOC DFPT electron–phonon coupling with its ground state, Boltzmann resistivity and Eliashberg equations (6 atoms, 486 k-points, 18-point q-mesh, 9,216-point fine k- and q-mesh): 50 min on 60 vCPUs (Intel Xeon).", "Together these used 50 vCPU-hours."]}}